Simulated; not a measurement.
{"formula": "AlN", "crystal": "AlN", "space_group": "P6_3mc", "property": "how much a point defect lowers the lattice thermal conductivity", "of": {"defect": "Mn on Al's site", "site": "2b (0.3333, 0.6667, 0.0017)", "charge": -1, "unpaired_electrons": 5, "guest's_distance_from_that_site_in_r²SCAN_Å": 0.02, "masses_amu": {"Mn": 54.9, "Al": 27.0}, "1e20_per_cm3_as_percent_of_the_atoms": 0.1}, "series": ["Defects on Al's site in AlN, at a charge of −1, as scatterers of heat", "Mn on Al's site in AlN, at each charge, as a scatterer of heat", "Mn on Al's site in different crystals, at a charge of −1, as a scatterer of heat"], "method": {"programs": "VASP 6.6.1 for the forces, phono3py 4.13 for three-phonon scattering and the Boltzmann equation, FourPhonon 1.3 for four-phonon scattering, and our own scripts for the sum over the three lowest branches, isotope scattering (by Tamura's formula), relaxations, force constants and T-matrix", "steps": ["The defect's spin and starting structure were taken from a separate search of ours in VASP, among several structures. By that search's energies in r²SCAN, set against HSE06's band edges, this is its stable charge for Fermi levels from 2.69 to 5.6 eV above the valence-band top, in a gap of 5.6 eV.", "It was relaxed in r²SCAN in supercells of 72 and 192 sites, and from r²SCAN's structure in HSE06 and in PBEsol in 72, each at that method's own lattice constants, in a uniform background charge, with its spin held. Since one k-point can distort a defect in the small supercell, r²SCAN relaxed it there with 3 symmetric ones, and the force that one alone then leaves was taken out of the other two methods' relaxations. Its distances and stretching constants are given for the large supercell in r²SCAN, and for the small one in the other two. ", "In each of those, force constants were calculated for the guest and its first neighbours, and for any far-moved or spin-bearing atoms and their neighbours, by moves of ±0.02 Å, with symmetry used for equivalent atoms. In r²SCAN's small supercell that was done for the nearest 18 atoms, out to about the second neighbours, and every method takes the outer ones' part from there. HSE06 and PBEsol take the change from the small supercell to the large one from r²SCAN. Further out, to about 9 Å, the change in the force constants comes from the defect's strain and the pure crystal's third-order constants.", "Each phonon's rate of scattering is the T-matrix's, which holds to all orders for one defect in an endless crystal (after Mingo and others, 2010). It's averaged over the defect's orientations, multiplied by the concentration, and added to the phonon's other rates. A rate that is given for a frequency is a weighted mean over the phonons within about 12% of it, each scaled to it as the fourth power (or within about 20% and as the square, for the pure crystal's). So near a sharp resonance it can be far from the rate at that very frequency. Mass and bonds interfere, so their separate parts don't add up to the whole. A resonance here is a frequency at which one scattering channel's phase shift rises through an odd multiple of π/2, where that channel scatters as strongly as it can. It may be sharp or very broad, and is counted only if the shift goes on by at least 0.1π before it falls back. The shifts are found with the crystal's spectrum smoothed over about 0.2% of its highest frequency, so a resonance that needs a sharper feature of that spectrum, such as a flat band's edge, isn't counted. In 200 tests on coarser grids of frequencies and wavevectors, 96% gave the same result within 3%. In the others the lowest resonance moved by up to 60%, or was found on only one grid.", "The pure crystal was relaxed in each method, at 0 K and with no thermal expansion. HSE06's was relaxed in r²SCAN with the hybrid's change in the forces and stress added, as found in a supercell of 72 atoms.", "Its harmonic force constants come from moving each atom by ±0.02 Å, in r²SCAN in a supercell of 192 atoms. HSE06's and PBEsol's are those, plus the method's own difference from r²SCAN in 72 atoms. Each supercell has one k-point, away from Γ, and a cutoff of 420 eV. The dipoles' long-range part has VASP's Born charges in PBEsol, and the electronic permittivity in r²SCAN from our DFT code. It's multiplied by 1.01 in HSE06 and 0.92 in PBEsol, as fitted to their distant force constants.", "Its third- and fourth-order constants were fitted to the forces in small, randomly shaken supercells, in r²SCAN and in PBEsol. HSE06 has no fit of its own. It takes r²SCAN's, with the third order multiplied by 0.99, the ratio of the two methods' cubic forces in one shaken supercell.", "The conductivity is the lattice's alone, with three-phonon, four-phonon and natural isotope scattering, and is a mean over directions unless one is named. Relaxation times were summed over a mesh of 10,625 wavevectors, except in the three lowest branches, which our own script summed over 6,000 distinct ones that crowd towards Γ. There the three- and four-phonon rates are interpolated, with the three-phonon ones near Γ calculated on meshes two and four times as fine. For longer waves than were calculated, both are taken to fall as the square of the frequency. What the full solution of the Boltzmann equation adds to the relaxation times' result was taken from a mesh of 2,025 wavevectors, and the tunnelling between branches was added."], "known_error": "This method missed our pass mark against measurements at 300 K. For 11 impurities that give few free carriers, r²SCAN's added thermal resistivity is typically off by a factor of 1.6, either way, where the mark was 1.5. The worst three are off by 2.5 to 3, and the conductivity itself typically by 22%. Of 21 pairs of their samples that differ clearly, 15 are in the right order. A twelfth impurity gave no result. It's much worse for dopants that give free carriers. For five in Si, 3C-SiC and GaN, the measured added resistivity is typically four times r²SCAN's, and can be far more, probably because the carriers' own scattering is left out. So these values aren't those of a crystal with that many free carriers. The change in the force constants is cut off beyond the nearest atoms, in every method alike. Against r²SCAN's own forces for a frozen sound wave, on ten dopants, that put the bonds' part of the scattering off by about 10% in the middle of the acoustic band, and by a typical factor of 1.5 (2.7 at worst) at the lowest frequencies tested, either way. Against published calculations of 12 defects, r²SCAN's added resistivity is within 40% for nine. For three shallow dopants it's about two to four times smaller than theirs, which we haven't explained."}, "results": {"r²SCAN": {"mean_conductivity_at_300_K_without_free_carriers_W_per_m_K": {"pure": 339, "1e17 per cm³": 338, "1e18 per cm³": 331, "1e19 per cm³": 285, "1e20 per cm³": 166, "1e21 per cm³": 62.6}, "defects_per_cm3_that_lower_it_by": {"a tenth": 5.3e+18, "half": 9.3e+19}, "with_1e20_defects_per_cm3": {"fall_at_300_K_percent": 51, "added_thermal_resistivity_at_300_K_m_K_per_kW": 3.1, "conductivity_at_300_K_with_part_of_the_scattering_W_per_m_K": {"the change of mass alone": 226, "the change of the bonds alone": 218}, "other_conductivities_W_per_m_K": {"across c, at 300 K": {"pure": 347, "with_defects": 167}, "along c, at 300 K": {"pure": 324, "with_defects": 164}, "at 200 K": {"pure": 724, "with_defects": 251}, "at 400 K": {"pure": 219, "with_defects": 126}, "at 600 K": {"pure": 129, "with_defects": 87.5}, "with boundaries that limit free paths to 20 nm, at 300 K": {"pure": 36.8, "with_defects": 29.0}, "with boundaries that limit free paths to 100 nm, at 300 K": {"pure": 103, "with_defects": 60.6}, "with boundaries that limit free paths to 1000 nm, at 300 K": {"pure": 227, "with_defects": 103}}, "below_which_half_of_the_heat_is_carried_by_relaxation_times_at_300_K": {"frequency_THz": {"pure": 5.4}, "free_path_nm": {"pure": 280}}, "mean_scattering_rates_of_phonons_at_300_K_per_ns": {"2 THz": {"by_the_defects": 0.38, "by_their_mass_alone": 0.13, "by_their_bonds_alone": 0.17, "in_the_pure_crystal": 3.2}, "3 THz": {"by_the_defects": 3.2, "by_their_mass_alone": 0.81, "by_their_bonds_alone": 0.91, "in_the_pure_crystal": 7.0}, "4 THz": {"by_the_defects": 31, "by_their_mass_alone": 3.4, "by_their_bonds_alone": 3.5, "in_the_pure_crystal": 13}, "6 THz": {"by_the_defects": 150, "by_their_mass_alone": 49, "by_their_bonds_alone": 70, "in_the_pure_crystal": 32}, "8 THz": {"by_the_defects": 81, "by_their_mass_alone": 52, "by_their_bonds_alone": 80, "in_the_pure_crystal": 63}, "12 THz": {"by_the_defects": 94, "by_their_mass_alone": 40, "by_their_bonds_alone": 67, "in_the_pure_crystal": 150}}}, "lowest_resonance": {"frequency_THz": 5.2}, "the_guest's_neighbours": [{"to": "3 N", "distance_Å": 2.05, "stretching_constant_eV_per_Å2": 6.9}, {"to": "1 N", "distance_Å": 2.07, "stretching_constant_eV_per_Å2": 5.6}], "Al's_neighbours_in_the_pure_crystal": [{"to": "3 N", "distance_Å": 1.89, "stretching_constant_eV_per_Å2": 9.0}, {"to": "1 N", "distance_Å": 1.9, "stretching_constant_eV_per_Å2": 8.2}], "principal_stiffnesses_against_moving_that_atom_alone_eV_per_Å2": {"Mn": [12.6, 13.2, 13.2], "Al in the pure crystal": [20.8, 23.0, 23.0]}}, "HSE06": {"mean_conductivity_at_300_K_without_free_carriers_W_per_m_K": {"pure": 334, "1e17 per cm³": 334, "1e18 per cm³": 327, "1e19 per cm³": 282, "1e20 per cm³": 165, "1e21 per cm³": 62.7}, "defects_per_cm3_that_lower_it_by": {"a tenth": 5.5e+18, "half": 9.7e+19}, "with_1e20_defects_per_cm3": {"fall_at_300_K_percent": 51, "added_thermal_resistivity_at_300_K_m_K_per_kW": 3.1, "conductivity_at_300_K_with_part_of_the_scattering_W_per_m_K": {"the change of mass alone": 224, "the change of the bonds alone": 220}, "other_conductivities_W_per_m_K": {"across c, at 300 K": {"pure": 342, "with_defects": 166}, "along c, at 300 K": {"pure": 320, "with_defects": 164}, "at 200 K": {"pure": 712, "with_defects": 250}, "at 400 K": {"pure": 216, "with_defects": 126}, "at 600 K": {"pure": 127, "with_defects": 87.0}, "with boundaries that limit free paths to 20 nm, at 300 K": {"pure": 36.8, "with_defects": 29.0}, "with boundaries that limit free paths to 100 nm, at 300 K": {"pure": 102, "with_defects": 60.6}, "with boundaries that limit free paths to 1000 nm, at 300 K": {"pure": 224, "with_defects": 103}}, "below_which_half_of_the_heat_is_carried_by_relaxation_times_at_300_K": {"frequency_THz": {"pure": 5.3}, "free_path_nm": {"pure": 280}}, "mean_scattering_rates_of_phonons_at_300_K_per_ns": {"2 THz": {"by_the_defects": 0.39, "by_their_mass_alone": 0.14, "by_their_bonds_alone": 0.17, "in_the_pure_crystal": 3.3}, "3 THz": {"by_the_defects": 3.2, "by_their_mass_alone": 0.83, "by_their_bonds_alone": 0.93, "in_the_pure_crystal": 7.1}, "4 THz": {"by_the_defects": 30, "by_their_mass_alone": 3.5, "by_their_bonds_alone": 3.5, "in_the_pure_crystal": 14}, "6 THz": {"by_the_defects": 150, "by_their_mass_alone": 51, "by_their_bonds_alone": 67, "in_the_pure_crystal": 32}, "8 THz": {"by_the_defects": 80, "by_their_mass_alone": 51, "by_their_bonds_alone": 75, "in_the_pure_crystal": 65}, "12 THz": {"by_the_defects": 90, "by_their_mass_alone": 40, "by_their_bonds_alone": 59, "in_the_pure_crystal": 150}}}, "lowest_resonance": {"frequency_THz": 5.2}, "the_guest's_neighbours": [{"to": "3 N", "distance_Å": 2.05, "stretching_constant_eV_per_Å2": 7.2}, {"to": "1 N", "distance_Å": 2.07, "stretching_constant_eV_per_Å2": 5.8}], "Al's_neighbours_in_the_pure_crystal": [{"to": "3 N", "distance_Å": 1.89, "stretching_constant_eV_per_Å2": 8.8}, {"to": "1 N", "distance_Å": 1.9, "stretching_constant_eV_per_Å2": 7.9}], "principal_stiffnesses_against_moving_that_atom_alone_eV_per_Å2": {"Mn": [12.8, 13.8, 13.8], "Al in the pure crystal": [20.6, 22.8, 22.8]}}, "PBEsol": {"mean_conductivity_at_300_K_without_free_carriers_W_per_m_K": {"pure": 308, "1e17 per cm³": 307, "1e18 per cm³": 301, "1e19 per cm³": 260, "1e20 per cm³": 150, "1e21 per cm³": 56.3}, "defects_per_cm3_that_lower_it_by": {"a tenth": 5.5e+18, "half": 9.3e+19}, "with_1e20_defects_per_cm3": {"fall_at_300_K_percent": 51, "added_thermal_resistivity_at_300_K_m_K_per_kW": 3.4, "conductivity_at_300_K_with_part_of_the_scattering_W_per_m_K": {"the change of mass alone": 207, "the change of the bonds alone": 197}, "other_conductivities_W_per_m_K": {"across c, at 300 K": {"pure": 314, "with_defects": 150}, "along c, at 300 K": {"pure": 297, "with_defects": 151}, "at 200 K": {"pure": 644, "with_defects": 222}, "at 400 K": {"pure": 201, "with_defects": 116}, "at 600 K": {"pure": 118, "with_defects": 80.6}, "with boundaries that limit free paths to 20 nm, at 300 K": {"pure": 35.5, "with_defects": 27.9}, "with boundaries that limit free paths to 100 nm, at 300 K": {"pure": 97.6, "with_defects": 57.6}, "with boundaries that limit free paths to 1000 nm, at 300 K": {"pure": 211, "with_defects": 96.9}}, "below_which_half_of_the_heat_is_carried_by_relaxation_times_at_300_K": {"frequency_THz": {"pure": 5.2}, "free_path_nm": {"pure": 260}}, "mean_scattering_rates_of_phonons_at_300_K_per_ns": {"2 THz": {"by_the_defects": 0.46, "by_their_mass_alone": 0.16, "by_their_bonds_alone": 0.2, "in_the_pure_crystal": 3.7}, "3 THz": {"by_the_defects": 4.1, "by_their_mass_alone": 0.99, "by_their_bonds_alone": 1.1, "in_the_pure_crystal": 7.8}, "4 THz": {"by_the_defects": 49, "by_their_mass_alone": 4.3, "by_their_bonds_alone": 4.3, "in_the_pure_crystal": 15}, "6 THz": {"by_the_defects": 110, "by_their_mass_alone": 64, "by_their_bonds_alone": 92, "in_the_pure_crystal": 36}, "8 THz": {"by_the_defects": 89, "by_their_mass_alone": 46, "by_their_bonds_alone": 79, "in_the_pure_crystal": 70}, "12 THz": {"by_the_defects": 90, "by_their_mass_alone": 36, "by_their_bonds_alone": 66, "in_the_pure_crystal": 180}}}, "lowest_resonance": {"frequency_THz": 4.9}, "the_guest's_neighbours": [{"to": "3 N", "distance_Å": 2.03, "stretching_constant_eV_per_Å2": 6.8}, {"to": "1 N", "distance_Å": 2.04, "stretching_constant_eV_per_Å2": 5.6}], "Al's_neighbours_in_the_pure_crystal": [{"to": "3 N", "distance_Å": 1.89, "stretching_constant_eV_per_Å2": 8.8}, {"to": "1 N", "distance_Å": 1.9, "stretching_constant_eV_per_Å2": 7.9}], "principal_stiffnesses_against_moving_that_atom_alone_eV_per_Å2": {"Mn": [12.0, 12.2, 12.2], "Al in the pure crystal": [19.6, 21.8, 21.8]}}}, "agreement": "At 300 K, 1e20 of these defects per cm³ lower the mean conductivity by 51% in r²SCAN, 51% in HSE06 and 51% in PBEsol. So the methods agree closely on the added resistivity, whose largest value is 1.11 times the smallest. Beside that of the Al that it replaces, the guest's mean stiffness is 42% lower in r²SCAN, 39% lower in HSE06 and 43% lower in PBEsol. In every method the changes of mass and of the bonds scatter about equally. The lowest resonance is at 5.2 THz in r²SCAN, 5.2 THz in HSE06 and 4.9 THz in PBEsol.", "structure": {"host": {"cell_in_Å": {"r²SCAN": {"a": 3.105, "c": 4.976}, "HSE06": {"a": 3.104, "c": 4.975}, "PBEsol": {"a": 3.113, "c": 4.982}}, "sites_in_r²SCAN": [["Al", "2b", 0.3333, 0.6667, 0.0017], ["N", "2b", 0.3333, 0.6667, 0.3833]], "starting_structure": "a measured one from the Crystallography Open Database"}, "the_guest's_place_in_r²SCAN_as_fractions_of_the_cell": [0.333, 0.667, 0.005], "nearby_atoms_in_r²SCAN_in_Å_from_the_guest_with_x_along_a_and_y_in_the_plane_of_a_and_b": [["Mn", 0.0, 0.0, 0.0], ["N", 1.68, -0.97, -0.66], ["N", 0.0, 1.94, -0.66], ["N", -1.68, -0.97, -0.66], ["N", 0.0, 0.0, 2.07], ["Al", 1.55, -0.9, 2.49], ["Al", 0.0, 1.79, 2.49], ["Al", -1.55, -0.9, 2.49], ["Al", 1.56, -0.9, -2.5], ["Al", 0.0, 1.8, -2.5], ["Al", -1.56, -0.9, -2.5], ["N", 0.0, 0.0, -3.1], ["Al", -1.55, 2.7, -0.02], ["Al", 1.56, -2.69, -0.02], ["Al", 3.11, -0.01, -0.02], ["Al", 1.55, 2.7, -0.02], ["Al", -3.11, -0.01, -0.02], ["Al", -1.56, -2.69, -0.02]]}, "notes": {"on all the methods": ["These values are for this defect alone, spread at random, with no clusters or precipitates. The higher concentrations may be far more than the crystal can dissolve.", "A charged defect comes with free carriers or with other defects that balance its charge, and their own scattering is left out, as is any heat that carriers conduct. For a shallow dopant, the free carriers can scatter more than the dopant does.", "The charge's pull on the ions is included only within the supercell. In 16 tests in r²SCAN, carrying it on to 11 Å by Coulomb's law typically raised the added resistivity by about 10% (from −4 to +21%), so it's probably a little low here, unless other charges screen that pull. The rates at the lowest frequencies typically rose by half, and at most nearly threefold, while some others fell. In 56 more tests it moved the lowest resonance by over 10% in about a tenth, and at most by a factor of two.", "Scattering by the defect's spin, or by its hopping between equivalent distortions, is left out.", "Spin–orbit coupling is left out.", "In r²SCAN, the added resistivity at 1e20 per cm³ changes by 1.8% without the finest mesh of wavevectors, by relaxation times, and by 1.5% if the second neighbours' own force constants come from the strain alone.", "The pure crystal's own force constants and scattering rates were calculated once beforehand, in 203 core-hours, which the runs below leave out.", "VASP prints its BRMIX warning once in a charged cell's first, rough run, since that starts from neutral atoms' density. That one is harmless."]}, "run_times": ["r²SCAN relaxation in VASP, 2 runs (72 to 192 atoms): 1,175 to 3,151 s each on 32 vCPUs (AMD EPYC).", "r²SCAN relaxation in VASP (72 atoms): 406 s on 16 vCPUs (Intel Xeon).", "r²SCAN force constants in VASP, 2 runs (72 atoms): 843 to 1,804 s each on 16 vCPUs (AMD EPYC).", "the change in the force constants, and the supercell's stability, 4 runs: 1 to 2 s each on 4 vCPUs (AMD EPYC, Intel Xeon).", "r²SCAN force constants in VASP, 3 runs (192 atoms): 1,756 to 4,576 s each on 32 vCPUs (AMD EPYC, Intel Xeon).", "the T-matrix, and the Boltzmann equation in phono3py, 3 runs: 197 to 233 s each on 16 vCPUs (AMD EPYC, Intel Xeon).", "the scattering's phase shifts, for any resonances, 3 runs: 51 to 68 s each on 16 vCPUs (AMD EPYC, Intel Xeon).", "HSE06 relaxation in VASP (72 atoms): 650 s on 16 vCPUs (AMD EPYC).", "HSE06 single point, with the orbitals' phases, in VASP (72 atoms): 413 s on 16 vCPUs (AMD EPYC).", "HSE06 force constants in VASP, 2 runs (72 atoms): 1,200 to 2,703 s each on 16 vCPUs (AMD EPYC, Intel Xeon).", "PBEsol relaxation in VASP (72 atoms): 178 s on 16 vCPUs (AMD EPYC).", "PBEsol force constants in VASP (72 atoms): 761 s on 16 vCPUs (AMD EPYC)."]}